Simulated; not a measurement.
{"formula": "Ba2CdUS5", "space_group": "Cmc2_1", "property": "effective masses", "method": {"name": "r²SCAN+rVV10 without spin–orbit coupling or phonons, as the bare bands' conductivity masses, averaged over each edge's carriers at 300 K", "program": "The DFT code and BoltzTraP2 26.3.1"}, "notes": ["A carrier's mass is the harmonic mean over directions.", "The distance to the next band is the least at one k-point, among the states within 0.1 eV of the edge.", "A density-of-states mass is that of one band with both spins which would hold as many carriers.", "The moments are held in their order, which a real crystal may have lost at 300 K. Another order, even of nearly the same energy, can halve or double a heavy mass.", "Values are capped at 50 mₑ. A heavier mass is only rough, and the interpolation's noise can make it far too light.", "In reality an actinide's 5f bands are much changed by spin–orbit coupling and by correlation, which are left out, so the figures for any edge that is made of them are only a rough guide.", "Coordinates of k are in the reciprocal axes of the conventional cell.", "The remaining notes are on the crystal's structure and ground state.", "A partly filled 5f shell has several states in r²SCAN, and a calculation can end in one that is up to 0.1 eV per atom above the lowest, with another gap and another ranking of the magnetic orders.", "The ground state's moments on uranium are the spins alone, without the orbital moments that spin–orbit coupling brings. The real moments on uranium, and their order, may be quite different, or they may vanish.", "r²SCAN puts the filled 5f levels of uranium too high and the empty ones too low, so the real gap may be much wider than r²SCAN's.", "With spin–orbit coupling a gap in r²SCAN+rVV10 is usually too narrow, so it needn't be nearer the real one than the gap without.", "r²SCAN+rVV10 can choose the wrong magnetic order, or give one to a crystal that really has none."], "caution": "Some of these results are doubtful; see the notes after them.", "values": {"electron_mass_mₑ": 8.6, "electron_masses_by_direction_mₑ": {"along a": 3.6, "along b": 27, "along c": 29}, "electron_density_of_states_mass_mₑ": 5.9, "effective_density_of_conduction_states_at_300_K_per_cm3": 3.6e+20, "conduction_bottom_at": "near k = (0.51, 0, 0)", "distance_to_the_next_conduction_band_of_its_spin_eV": 0.0, "distance_to_the_conduction_bottom_of_the_other_spin_eV": 0.49, "hole_mass_mₑ": 2.0, "hole_masses_by_direction_mₑ": {"along a": 0.76, "along c": 6.1, "along b": "over 50"}, "hole_density_of_states_mass_mₑ": 2.3, "effective_density_of_valence_states_at_300_K_per_cm3": 8.8e+19, "valence_top_at": "Γ", "distance_to_the_next_valence_band_of_its_spin_eV": 0.0, "distance_to_the_valence_top_of_the_other_spin_eV": 1.37}, "structure": {"cell": {"a": 4.196, "b": 17.789, "c": 12.864}, "sites": [["Ba", "4a", 0, 0.1093, 0], ["Ba", "4a", 0, 0.1286, 0.3771], ["Cd", "4a", 0, 0.4578, 0.2377], ["U", "4a", 0, 0.2073, 0.673], ["S", "4a", 0, 0.0569, 0.6315], ["S", "4a", 0, 0.2867, 0.0358], ["S", "4a", 0, 0.3079, 0.3131], ["S", "4a", 0, 0.3553, 0.685], ["S", "4a", 0, 0.4952, 0.9159]], "relaxed_in": "r²SCAN+rVV10", "starting_structure": "a calculated one from the Alexandria database"}, "ground_state": {"method": "r²SCAN+rVV10", "program": "dft", "energy_above_hull_meV_per_atom": 2, "magnetic_order": "ferromagnetic", "kind_of_order_is_decided_in_this_method": false}, "notes_on_the_results": {"notes": ["Holes, whose edge lies at Γ: 0.76 mₑ along a, 6.06 along c and 200 along b, with a harmonic mean of 2.01. Their density-of-states mass, that of one band with both spins which would hold as many carriers as all their valleys do, is 2.31 mₑ. At the edge's own wavevector, the next band of its spin lies 0.09 eV lower. Among the states within 0.1 eV of the edge, that vertical distance falls to zero. The other spin's edge lies about 1.37 eV lower.", "HSE06 puts the conduction bottom at zone-boundary point k = (0, 1, 0), so the electrons' masses may differ from these.", "The gap of these bands, 0.56 eV, is well under HSE06's, 2.15, so their edges may be other states than the real ones, or have other shapes.", "The remaining notes are on the crystal's structure and ground state.", "The magnetic order is undecided, since the lowest states are too close to rank with confidence."], "on_the_method": {"known_error": "We have no test on magnets or on bands as narrow as its electrons', whose masses depend strongly on the functional, and whose real carriers often hop as small polarons."}}, "run_times": {"this_property": ["r²SCAN+rVV10 single point with band energies, 5 runs (18 atoms, 160 k-points, spin-polarised): from 89 s (bands at 123 k-points) to 9.4 min (bands at 320 k-points) on 16 vCPUs, summing to 18 min.", "BoltzTraP2, band interpolation and Boltzmann transport (18 atoms, 10 bands, 202 irreducible k-points): 4 s on 4 vCPUs (AMD EPYC).", "Together these used 4.8 vCPU-hours."]}}